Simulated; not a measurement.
{"formula": "FeAsS", "space_group": "P2_1/c", "property": "surface energy and band edges", "of": {"face": "(0 1 0)", "termination": "AsS, with Fe at 0.69 Å beneath it as cut"}, "method": {"name": "r²SCAN on a slab, with HSE06 for the band edges that are marked so", "program": "dft", "known_error": "In our tests on ten faces, ionisation energies were on average 0.4 eV off in HSE06 and 0.8 in r²SCAN, and up to 1.1 and 1.7 too low (MgO), and seven faces' affinities 0.3 and 0.4 eV off on average, and up to 0.9 and 1.2; the surface energy is untested."}, "notes": ["The slab has no spin, so any moment that Fe would take up at the face is left out.", "The band edges are the crystal's own, and leave out the face's states in the gap.", "The cut breaks 6.6 Fe–As (2.37 Å) and 6.6 Fe–S (2.21 Å) bonds per nm², for the two new faces together.", "The slab is bare and stoichiometric. A learned potential (PET-OMat) chose its cut and starting positions, from which r²SCAN relaxed it, with its middle held. A reconstruction may have been missed."], "caution": "Some of these results are doubtful; see the notes after them.", "structure": {"cell": {"a": 5.697, "b": 5.643, "c": 5.714, "beta": 111.72}, "sites": [["Fe", "4e", 0.2126, 0.0087, 0.2038], ["As", "4e", 0.3527, 0.6304, 0.1288], ["S", "4e", 0.1523, 0.1304, 0.8225]], "relaxed_in": "r²SCAN", "starting_structure": "a measured one from the Crystallography Open Database", "slab": {"atoms": 36, "thickness_A": 16.9, "surface_cell": {"a": 5.7, "b": 5.71, "gamma": 111.7}}}, "values": {"surface_energy_J_per_m2": 1.29, "ionisation_energy_eV": 5.4, "electron_affinity_eV": 4.57, "ionisation_energy_hse06_eV": 5.63, "electron_affinity_hse06_eV": 4.35, "gap_at_face_eV": 0.31, "filled_surface_states_above_valence_top_eV": 0.52, "tensile_surface_stress_averaged_over_directions_N_per_m": 0.4, "outer_atoms_move_out_from_slab_middle_A": {"S": 0.03, "As": 0.03}}, "ground_state": {"method": "r²SCAN", "program": "dft", "energy_above_hull_meV_per_atom": 5, "magnetic_order": "none"}, "notes_on_the_results": {"notes": ["The band edges in HSE06 rest on its gap for the crystal, of 1.28 eV. If this gap lies between the filled and the empty d levels of Fe, HSE06 may overstate it, since in pyrite it sets such levels over 1 eV farther apart than GW does (Zhang and Jiang, 2021, Front. Chem. 9, 747972).", "The remaining notes are on the crystal's structure and ground state.", "At its size, the gap in r²SCAN is typically 20 to 40% too narrow, by our tests, and can be under half the real one."]}, "run_times": {"this_property": ["The learned potential PET-OMat, first guess at the structure, which DFT may not use (12 atoms): 13 s on 4 vCPUs (AMD EPYC).", "The learned potential PET-OMat, screening and relaxations of candidate slabs, 3 runs (at most 128 atoms): from 32 s (1 face) to 4.4 min (14 faces) on 16 vCPUs (AMD EPYC), summing to 5.7 min.", "r²SCAN relaxation in a fixed cell, 10 runs (cell with vacuum): from 19 s (24 atoms, 16 k-points, 6 steps) to 69 s (36 atoms, 49 k-points, 6 steps) on 16 vCPUs (AMD EPYC), summing to 5.0 min.", "r²SCAN single point, 9 runs: from 10 s (36 atoms, 25 k-points, cell with vacuum) to 81 s (36 atoms, 100 k-points, cell with vacuum) on 16 vCPUs (AMD EPYC), summing to 4.8 min.", "r²SCAN single point, 7 runs: from 13 s (24 atoms, 9 k-points, cell with vacuum) to 40 s (24 atoms, 25 k-points, cell with vacuum) on 4 vCPUs (AMD EPYC), summing to 2.5 min.", "HSE06 single point with band energies (12 atoms, 96 k-points, bands at 7 k-points): 19 s on 16 vCPUs (AMD EPYC).", "HSE06 single point (12 atoms, 96 k-points): 55 s on 16 vCPUs (AMD EPYC).", "r²SCAN single point with band energies, 2 runs (12 atoms, bands at 1 k-point): 13 s (96 k-points) and 14 s (5×5×5 k-mesh) on 4 vCPUs (AMD EPYC).", "r²SCAN single point with band energies, 2 runs (36 atoms, 25 k-points, cell with vacuum): 30 s (bands at 28 k-points) and 40 s (bands at 38 k-points) on 16 vCPUs (AMD EPYC).", "HSE06 single point, 4 runs (24 atoms, cell with vacuum): from 42 s (9 k-points) to 92 s (16 k-points) on 16 vCPUs, summing to 4.4 min.", "Together these used 6.2 vCPU-hours.", "These runs were for 4 cuts of its faces together."]}}